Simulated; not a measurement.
{"series": "Exchange of MeCp in M(MeCp)(CO)2 with H2, in the gas", "what_changes": "the central atom, M", "about": "These values are gathered from the members' own records, and the series may have further members that aren't given here. A pair of members is compared in the methods that have both. The methods disagree on it if two put it in opposite orders, each by more than any stated margin, and it's otherwise too close to tell if one is within that margin. Signs are counted likewise. A percentage is null where the mean size is within the margin. Agreement between methods doesn't show that they're right.", "quantities": [{"quantity": "the reaction's enthalpy at 298 K, in kJ/mol", "methods_and_checks": ["Single points, in Gaussian bases, on PBE0-D3(BJ) structures, with shared vibrational and spin–orbit terms. CCSD(T) is in a triple-zeta basis, with MP2's correction to quadruple zeta. A member may never have been made. The check that follows covers only the members that are marked as within it. On 30 measured exchange enthalpies (nearly all the mean, per ligand, of replacing all of a centre's halides, methyls or hydrides with HF or water), ωB97M-V is off by a mean of 5 kJ/mol (11%), and passes the marks that were set beforehand."], "members": [{"member": "Co(MeCp)(CO)2", "note": "ωB97M-V's reaction energy is 90 kJ/mol below CCSD(T)'s 287 (both electronic), so the main value is unsure. The methods disagree on the spin of CoH(CO)2: the broken-symmetry singlet (a mixture of spins, with ⟨S²⟩ = 0.82 in ωB97M-V) is lower in ωB97M(2). Every value is for the triplet. CCSD(T) is unsure for Co(MeCp)(CO)2, whose T1 diagnostic is 0.042. CCSD(T) is unsure for CoH(CO)2, whose T1 diagnostic is 0.043. Its own record has more doubts.", "ωB97M-V": 198.6, "PBE0-D3(BJ)": 204.9, "r²SCAN-D4": 257.4, "ωB97M(2)": 414.1, "CCSD(T)": 288.4}, {"member": "Rh(MeCp)(CO)2", "ωB97M-V": 169.6, "PBE0-D3(BJ)": 172.2, "r²SCAN-D4": 184.1, "ωB97M(2)": 207.9, "CCSD(T)": 189.9}, {"member": "Ir(MeCp)(CO)2", "ωB97M-V": 210.8, "PBE0-D3(BJ)": 204.1, "r²SCAN-D4": 201.2, "ωB97M(2)": 237.5, "CCSD(T)": 210.1}], "agreement": {"margin": 4.0, "all methods": {"on_each_member's_sign": {"agree": 3, "disagree": 0}, "on_each_pair's_order": {"agree": 2, "disagree": 1}}, "PBE0-D3(BJ) against ωB97M-V": {"on_each_member's_sign": {"agree": 3, "disagree": 0}, "on_each_pair's_order": {"agree": 2, "disagree": 0, "too_close_to_tell": 1}, "mean_difference": 0.733, "mean_absolute_difference_as_percent_of_the_mean_size": 2.7, "mean_absolute_difference_in_changes_between_members_as_percent_of_their_mean_size": 31.6}, "r²SCAN-D4 against ωB97M-V": {"on_each_member's_sign": {"agree": 3, "disagree": 0}, "on_each_pair's_order": {"agree": 2, "disagree": 1}, "mean_difference": 21.2, "mean_absolute_difference_as_percent_of_the_mean_size": 14.3, "mean_absolute_difference_in_changes_between_members_as_percent_of_their_mean_size": 166.0}, "ωB97M(2) against ωB97M-V": {"on_each_member's_sign": {"agree": 3, "disagree": 0}, "on_each_pair's_order": {"agree": 2, "disagree": 1}, "mean_difference": 93.5, "mean_absolute_difference_as_percent_of_the_mean_size": 48.4, "mean_absolute_difference_in_changes_between_members_as_percent_of_their_mean_size": 458.3}, "CCSD(T) against ωB97M-V": {"on_each_member's_sign": {"agree": 3, "disagree": 0}, "on_each_pair's_order": {"agree": 2, "disagree": 1}, "mean_difference": 36.5, "mean_absolute_difference_as_percent_of_the_mean_size": 19.1, "mean_absolute_difference_in_changes_between_members_as_percent_of_their_mean_size": 219.7}}}, {"quantity": "the saddle point's enthalpy over the separate reactants at 298 K, in kJ/mol", "methods_and_checks": ["Single points, in Gaussian bases, on PBE0-D3(BJ) structures, with shared vibrational and spin–orbit terms. CCSD(T) is in a triple-zeta basis, with MP2's correction to quadruple zeta. A member may never have been made. The check that follows covers only the members that are marked as within it. A check on 9 measured activation energies (of β-hydride elimination from alkyls of B, Al and Ga, and of the decay of SiH4, Si2H6 and GeH4) missed its marks, as only 5 gave a saddle in PBE0. With ωB97M-V added for such saddles, 9 of the same cases give one, and ωB97M-V is off by a mean of 10 kJ/mol (6.3%), and most on Si2H6, whose saddle lies under its products. Its changes between like molecules are 83% off, and too few are clear for a verdict. Any complex of the two reactants isn't calculated here. Where a Lewis acid meets a base such as NH3 or H2O, the barrier from their complex can be higher by 100 kJ/mol or more."], "members": [{"member": "Co(MeCp)(CO)2", "note": "The saddle is a singlet, and leads to products of that spin or to their complex. Reaching the triplet product needs a change of spin, and a saddle in that spin may lie lower. Oxidative addition followed by reductive elimination, a common path on a centre with d electrons to spare, wasn't searched. ωB97M-V's reaction energy is 90 kJ/mol below CCSD(T)'s 287 (both electronic), so the main value is unsure. CCSD(T) is unsure for Co(MeCp)(CO)2, whose T1 diagnostic is 0.042. CCSD(T) is unsure for the saddle, whose T1 diagnostic is 0.049. Its own record has more doubts.", "ωB97M-V": 206.6, "PBE0-D3(BJ)": 201.7, "r²SCAN-D4": 191.8, "ωB97M(2)": 181.9, "CCSD(T)": 193.0}, {"member": "Rh(MeCp)(CO)2", "note": "In enthalpy the saddle lies below the separate products, so parting those takes more than this barrier. Oxidative addition followed by reductive elimination, a common path on a centre with d electrons to spare, wasn't searched.", "ωB97M-V": 153.5, "PBE0-D3(BJ)": 133.4, "r²SCAN-D4": 132.7, "ωB97M(2)": 166.0, "CCSD(T)": 161.0}, {"member": "Ir(MeCp)(CO)2", "note": "In enthalpy the saddle lies below the separate products, so parting those takes more than this barrier. Oxidative addition followed by reductive elimination, a common path on a centre with d electrons to spare, wasn't searched.", "ωB97M-V": 163.4, "PBE0-D3(BJ)": 142.8, "r²SCAN-D4": 137.2, "ωB97M(2)": 168.1, "CCSD(T)": 160.6}], "agreement": {"margin": 4.0, "all methods": {"on_each_member's_sign": {"agree": 3, "disagree": 0}, "on_each_pair's_order": {"agree": 2, "disagree": 0, "too_close_to_tell": 1}}, "PBE0-D3(BJ) against ωB97M-V": {"on_each_member's_sign": {"agree": 3, "disagree": 0}, "on_each_pair's_order": {"agree": 3, "disagree": 0}, "mean_difference": -15.2, "mean_absolute_difference_as_percent_of_the_mean_size": 8.7, "mean_absolute_difference_in_changes_between_members_as_percent_of_their_mean_size": 29.6}, "r²SCAN-D4 against ωB97M-V": {"on_each_member's_sign": {"agree": 3, "disagree": 0}, "on_each_pair's_order": {"agree": 3, "disagree": 0}, "mean_difference": -20.6, "mean_absolute_difference_as_percent_of_the_mean_size": 11.8, "mean_absolute_difference_in_changes_between_members_as_percent_of_their_mean_size": 21.5}, "ωB97M(2) against ωB97M-V": {"on_each_member's_sign": {"agree": 3, "disagree": 0}, "on_each_pair's_order": {"agree": 2, "disagree": 0, "too_close_to_tell": 1}, "mean_difference": -2.5, "mean_absolute_difference_as_percent_of_the_mean_size": 8.0, "mean_absolute_difference_in_changes_between_members_as_percent_of_their_mean_size": 70.1}, "CCSD(T) against ωB97M-V": {"on_each_member's_sign": {"agree": 3, "disagree": 0}, "on_each_pair's_order": {"agree": 2, "disagree": 0, "too_close_to_tell": 1}, "mean_difference": -2.97, "mean_absolute_difference_as_percent_of_the_mean_size": 4.6, "mean_absolute_difference_in_changes_between_members_as_percent_of_their_mean_size": 39.7}}}]}